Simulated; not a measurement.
{"formula": "Ag7NbS6", "space_group": "Pc", "property": "elastic stiffness", "method": {"name": "r²SCAN, from the stresses under strains of about 1% with the atoms relaxed, at 0 K", "program": "dft", "known_error": "In our tests of r²SCAN on semiconductors and insulators without moments, the bulk modulus was typically 6% from the measured one (167 crystals), and the shear modulus 4%, mostly too high (57)."}, "notes": ["The constants are the independent ones, in Voigt's notation, with x along a and y in the plane of a and b.", "The first three moduli are a polycrystal's, as Hill's means of Reuss's and Voigt's bounds, and they give the sound speeds and the Debye temperature. The hydrostatic bulk modulus is a single crystal's, in the limit of zero pressure. The minimum conductivity is Cahill's estimate of what vibrations alone would carry in the same solid fully disordered, at high temperature, and isn't the crystal's.", "An elastically stable crystal can still have unstable vibrations.", "The remaining notes are on the crystal's structure and ground state.", "r²SCAN puts Cu's and Ag's filled d levels too high, so such a compound's gap is typically 0.6 to 1.1 eV too narrow, and can close."], "caution": "The crystal's structure or ground state is in some doubt; see the notes after the results.", "values": {"bulk_modulus_GPa": 28.6, "shear_modulus_GPa": 10.6, "young_modulus_GPa": 28.4, "poisson_ratio": 0.33, "elastically_stable": true, "elastic_constants_GPa": {"C11": 38.3, "C12": 24.2, "C13": 22.5, "C22": 53.0, "C23": 19.6, "C33": 38.2, "C44": 10.0, "C55": 13.4, "C66": 11.2, "C15": -1.8, "C25": -0.3, "C35": -4.3, "C46": -2.9}, "density_g_per_cm3": 5.8, "hydrostatic_bulk_modulus_GPa": 28.1, "bulk_modulus_bounds_GPa": [28.1, 29.1], "shear_modulus_bounds_GPa": [10.1, 11.1], "universal_anisotropy_index": 0.53, "bulk_over_shear_modulus": 2.69, "young_moduli_along_x_y_z_GPa": [21.3, 36.4, 23.4], "linear_compressibilities_along_x_y_z_per_TPa": [12.5, 7.35, 15.8], "longitudinal_sound_speed_km_per_s": 2.71, "transverse_sound_speed_km_per_s": 1.35, "mean_sound_speed_km_per_s": 1.52, "debye_temperature_K": 163, "minimum_lattice_thermal_conductivity_W_per_m_K": 0.39}, "structure": {"cell": {"a": 7.598, "b": 7.315, "c": 13.208, "beta": 125.82}, "sites": [["Ag", "2a", 0, 0.0079, 0], ["Ag", "2a", 0.1468, 0.417, 0.7854], ["Ag", "2a", 0.3162, 0.4511, 0.6336], ["Ag", "2a", 0.4024, 0.16, 0.2181], ["Ag", "2a", 0.416, 0.0613, 0.9904], ["Ag", "2a", 0.6742, 0.1464, 0.7293], ["Ag", "2a", 0.7911, 0.3722, 0.9389], ["Nb", "2a", 0.6815, 0.2569, 0.5015], ["S", "2a", 0.1736, 0.2915, -0.0099], ["S", "2a", 0.3077, 0.2479, 0.3751], ["S", "2a", 0.4223, 0.2085, 0.782], ["S", "2a", 0.808, 0.2722, 0.3776], ["S", "2a", 0.765, 0.4846, 0.118], ["S", "2a", 0.8312, 0.0017, 0.6318]], "relaxed_in": "r²SCAN", "starting_structure": "a calculated one from the Materials Project"}, "ground_state": {"method": "r²SCAN", "program": "dft", "energy_above_hull_meV_per_atom": 29, "magnetic_order": "none"}, "notes_on_the_results": {"notes": ["The remaining notes are on the crystal's structure and ground state.", "The crystal's relaxation moved far from the starting structure."]}, "run_times": {"this_property": ["r²SCAN relaxation in a fixed cell for the elastic constants, 9 runs (28 atoms, 36 k-points): from 47 s (3 steps) to 1.8 min (7 steps) on 16 vCPUs, summing to 12 min."]}}